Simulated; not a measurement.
{"formula": "Rb2TlNpO6", "space_group": "I4/mmm", "property": "refractive index and optical absorption", "method": {"name": "r²SCAN by independent particles, moved to HSE06's gap, without excitons, local fields, phonons or spin–orbit coupling", "program": "dft", "known_error": "In our tests on 54 crystals with direct gaps over 1.2 eV, it missed the refractive index measured below the gap by 3% on average, while Abbe numbers were about a quarter too high, and absorption near the edge was often only half the measured."}, "notes": ["The onsets share the error of HSE06's gap. In our three tests on gaps that end in an empty f level, HSE06 without spin–orbit coupling lay 0 to 1.1 eV above the measured optical gap.", "Coordinates of k are in the reciprocal axes of the conventional cell.", "The remaining notes are on the crystal's structure and ground state.", "Where empty 5f levels set the gap, that in r²SCAN can be far narrower than a hybrid functional's, and we haven't tested it against measurement.", "With spin–orbit coupling a gap in r²SCAN is usually too narrow, so it needn't be nearer the real one than the gap without."], "caution": "Some of these results are doubtful; see the notes after them.", "structure": {"cell": {"a": 6.267, "c": 8.446}, "sites": [["Rb", "4d", 0, 0.5, 0.25], ["Tl", "2a", 0, 0, 0], ["Np", "2b", 0, 0, 0.5], ["O", "4e", 0, 0, 0.2386], ["O", "8h", 0.2827, 0.2827, 0]], "relaxed_in": "r²SCAN", "starting_structure": "a calculated one from the Alexandria database"}, "values": {"refractive_index_at_long_wavelengths": 2.05, "electronic_permittivity": 4.22, "refractive_index_at_589_nm": 2.12, "refractive_index_at_589_nm_by_polarisation": {"across c": 2.1, "along c": 2.16}, "birefringence_at_long_wavelengths": 0.041, "birefringence_at_589_nm": 0.061, "abbe_number": 19, "onset_of_direct_absorption_at_1_per_μm_eV": 3.88, "onset_above_band_gap_eV": 0.85, "onset_of_direct_absorption_at_10_per_μm_eV": 4.07, "direct_absorption_at_589_nm_per_μm": 0, "efficiency_of_an_ideal_solar_cell_0.5_μm_thick_by_direct_absorption_percent": 0.4}, "ground_state": {"method": "r²SCAN", "program": "dft", "energy_above_hull_meV_per_atom": 40, "magnetic_order": "none"}, "notes_on_the_results": {"notes": ["Every transition is moved up by 1.73 eV, which makes the least direct gap 3.05 eV, as in HSE06. That is also its band gap, to within 0.02 eV.", "The transition across r²SCAN's least direct gap, at the zone-boundary point k = (0.5, 0, 0.5), is forbidden or nearly so: its Kane energy 2|p|²/m is under 0.01 eV. No transition at that point up to 3.0 eV higher has a mean Kane energy of 1 eV.", "Direct absorption that is under 1 per μm, but can still matter in a thick piece, begins at the least direct gap of 3.05 eV.", "The polarisations' onsets lie close together: their spread, from where one reaches 1 per μm to where all do, is 0.05 eV.", "Up to 10 eV, the mean ε₂, smoothed by 0.1 eV, has peaks of 5.2 at 4.6 eV, 4.6 at 5.8 eV and 8.0 at 7.5 eV.", "Sunlight (AM1.5G) offers 1.7 mA/cm² above the band gap of 3.04 eV, of which a film 500 nm thick on a mirror, with no reflection at its front, absorbs 0.2. With only the radiative loss of a perfect absorber with that gap, a film's efficiency would be 0.4%. That is as uncertain as the absorption near the edge.", "The shift exceeds the gap that it corrects, so the strength of the absorption near the edge is uncertain. With an empty 5f shell, the real absorption can begin far under HSE06's gap. UO₃'s begins about 1 eV under it (Wei et al., Chem. Sci. 16, 6744, 2025), and uranyl salts absorb from 2.5 eV (Skrodzki et al., Sci. Rep. 8, 11629, 2018), though our HSE06 gives UO₂F₂ a gap of 5.0 eV. If p, d or f levels of Tl and Np form a band edge, spin–orbit coupling mixes them, which can brighten a weak or forbidden transition, though not one that parity forbids. r²SCAN misplaces the f levels of Np, so the transitions from or to them are unreliable.", "Spin–orbit coupling, which is left out, narrows the least direct gap by 0.37 eV, and may move the onsets by as much. The Abbe number would be lower, with the edge so near to blue light. A solar cell's efficiency could be far from this one."]}, "run_times": {"this_property": ["HSE06 single point with band energies (10 atoms, 5×5×5 k-mesh, bands at 4 k-points): 1.8 min on 16 vCPUs (Intel Xeon).", "r²SCAN single point with independent-particle optics, 2 runs (10 atoms, 5×5×5 k-mesh): 15 s (1 k-point for the optics, 26 empty bands) and 2.4 min (47 empty bands, k·p interpolation between the k-points) on 4 vCPUs (Intel Xeon).", "Together these used 40 vCPU-minutes."]}}